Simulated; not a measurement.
{"formula": "GaCrVO6", "space_group": "P4_2nm", "property": "Bader charges", "method": {"name": "r²SCAN+U (U = 1 eV on Cr and 1 eV on V), with Bader's analysis of the density", "program": "our DFT code", "known_error": "In our tests on over 100 crystals, our DFT code's and VASP's mean charges of an element differed by 0.01 e in the median, and by about 0.3 e at most, in perchlorates, where our DFT code's match a calculation with all the electrons."}, "notes": ["A Bader charge is not an oxidation state: in a salt it's usually smaller, and in an alloy it also counts how the atoms share the space.", "Our own script averages the atoms' charges, and gives any maximum of the density on a bond between two like atoms of a non-metal or metalloid to those atoms.", "The remaining notes are on the crystal's structure and ground state.", "r²SCAN+U can choose the wrong magnetic order, or give one to a crystal that really has none."], "structure": {"cell": {"a": 4.461, "c": 8.743}, "sites": [["Ga", "2a", 0, 0, 0], ["Cr", "2a", 0, 0, 0.3316], ["V", "2a", 0, 0, 0.6591], ["O", "4c", 0.1924, 0.1924, 0.5081], ["O", "4c", 0.2026, 0.2026, 0.8301], ["O", "4c", 0.2035, 0.2035, 0.1728]], "relaxed_in": "r²SCAN+U (U = 1 eV on Cr and 1 eV on V)", "starting_structure": "a calculated one from the Alexandria database"}, "values": {"mean_charges_e": {"Ga": 2.05, "Cr": 2.11, "V": 2.42, "O": -1.1}, "mean_basin_volumes_Å3": {"Ga": 6.8, "Cr": 6.8, "V": 6.2, "O": 11.2}}, "ground_state": {"method": "r²SCAN+U", "program": "our DFT code", "energy_above_hull_meV_per_atom": 89, "magnetic_order": "ferromagnetic"}, "notes_on_the_results": {"notes": ["The remaining notes are on the crystal's structure and ground state.", "In our tests on oxides of tetravalent or pentavalent Cr, so narrow a gap in r²SCAN with a U was typically a quarter of HSE06's. So it may be several times too narrow, though the only one that we could set against measurement was too wide."]}, "run_times": {"this_property": ["Our DFT code, r²SCAN+U single point with Bader charges (18 atoms, 288 k-points, spin-polarised): 28 s on 16 vCPUs (AMD EPYC)."]}}